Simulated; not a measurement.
{"formula": "Sr2GdTaO6", "space_group": "C2/m", "property": "band gap", "method": {"name": "HSE06, without phonons or spin–orbit coupling, but for the values that name the coupling", "program": "dft", "known_error": "In our tests on 35 oxides of early transition metals to which it gave over 4 eV, HSE06's gap was always wider than the measured one, mostly an edge of absorption, by 1.0 eV on average."}, "notes": ["The least direct gap is taken within one spin.", "That is with the moments along c, and is only an estimate, since a magnet's band edges may be other states in the two methods.", "Coordinates of k are in the reciprocal axes of the conventional cell.", "The remaining notes are on the crystal's structure and ground state.", "r²SCAN can choose the wrong magnetic order, or give one to a crystal that really has none."], "caution": "The crystal's structure or ground state is in some doubt; see the notes after the results.", "values": {"band_gap_eV": 5.11, "gap_type": "indirect", "valence_top_at": "zone-boundary point k = (0, 0, 0.5)", "conduction_bottom_at": "Γ", "least_direct_gap_eV": 5.16, "least_direct_gap_at": "Γ", "band_gap_with_spin_orbit_eV": 5.05}, "structure": {"cell": {"a": 10.093, "b": 5.884, "c": 5.915, "beta": 124.88}, "sites": [["Sr", "4i", 0.2475, 0, 0.7325], ["Gd", "2a", 0, 0, 0], ["Ta", "2d", 0, 0.5, 0.5], ["O", "4i", 0.2693, 0, 0.1754], ["O", "8j", 0.0529, 0.2631, 0.3221]], "relaxed_in": "r²SCAN", "starting_structure": "a calculated one from the Open Quantum Materials Database"}, "ground_state": {"method": "r²SCAN", "program": "dft", "energy_above_hull_meV_per_atom": 10, "band_gap_eV": 3.97, "band_gap_with_spin_orbit_eV": 3.91, "magnetic_order": "ferromagnetic", "kind_of_order_is_decided_in_this_method": false}, "notes_on_the_results": {"notes": ["Both edges belong to the majority spin.", "The gap with spin–orbit coupling is HSE06's, less the 0.06 eV that the coupling takes from the gap in r²SCAN on this structure.", "The remaining notes are on the crystal's structure and ground state.", "The crystal lies 10 meV per atom above another structure of this formula, one from the Materials Project in space group P2_1/c.", "The magnetic order is undecided, since the lowest states are too close to rank with confidence.", "The gap depends on the order: in r²SCAN and on the same k-points, another state, with opposed spins and no net moment, has a gap that is 0.18 eV wider."]}, "run_times": {"this_property": ["HSE06 single point with band energies (10 atoms, 48 k-points, bands at 4 k-points, spin-polarised): 31 s on 16 vCPUs (Intel Xeon)."]}}